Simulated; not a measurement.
{"material": "amorphous SiO₂/largely crystalline HfO₂ with an oxide layer of 75% Te and 25% Ga", "family": "dipole layers between amorphous silica and largely crystalline hafnia", "design": {"dopant": "Ga", "codopant": "Te", "share": 75}, "added_cations_1e14_per_cm2": {"Ga": 1.81, "Te": 5.44}, "method": "Learned potentials made this structure. NEP89 quenched the two films, and PET-MAD relaxed them, and then, with every mass set to 25 u, melted the middle of the stack at 5000 K, held it at 3200 K for 4.5 ps, cooled it to 1400 K in 9 ps and then to 100 K, and relaxed it. r²SCAN at 500 eV (PAW, Γ point, dipole correction) then relaxed it for up to 12 steps, towards 0.12 eV/Å. Atoms tagged 0 stayed where the potentials put them, and those tagged 2 moved as one body. The undoped stacks' and crystalline oxides' values were calculated beforehand in the DFT code, with the same PAW files. A threshold shift is the vacuum step of a blank, which is the same stack with a layer of HfO₂, less this stack's.", "check_against_measurements": "This method missed its check: for six elements, differences between mean shifts were 0.32 V off, where 0.25 was allowed and predicting no change gives 0.44. That supports a large change's direction, and not its size. The other quantities are unchecked. No measured shift was compared for Ga. No measured shift was compared for Te.", "limits": "There is no silicon channel, gate metal or fixed charge, and the layer was put at the interface by hand. The potentials have no explicit long-range electrostatics. PET-MAD's energies favour large dipoles more than r²SCAN's do, so it probably exaggerates differences between layers. The slab's free faces can set its gap. The melt's height is fixed by an assumed volume for each oxide, which the added thickness mostly repeats.", "note": "This is one small glass. Its step scatters from glass to glass by 0.6 to 1.2 V, depending on the layer, so only the mean of many is a prediction. A state's shares are as the DFT code divides it among the atoms, and another division would give other shares.", "zero_of_the_shifts": "The blank only adds HfO₂ to HfO₂, which should shift nothing, yet its vacuum step lies 0.26 ± 0.05 V from that of the stack with no layer, for an unknown cause. So the zero of these shifts is unsure by about that much, and those from the blank were mostly more negative than the measured ones.", "threshold_shift_of_all_cells_V": {"mean": -0.64, "standard_error": 0.068, "cells": 127, "mean_from_the_stack_with_no_layer": -0.374}, "r2SCAN": {"vacuum_step_hafnia_less_silica_eV": -1.49, "slab_gap_eV": 3.363, "highest_filled_state_shares": {"Si": 0.06, "O": 0.94, "Hf": 0.0, "Te": 0.0, "Ga": 0.0}, "lowest_empty_state_shares": {"Si": 0.06, "O": 0.45, "Hf": 0.01, "Te": 0.48, "Ga": 0.0}, "threshold_shift_V": -0.427, "largest_force_left_eV_per_angstrom": 0.187, "dopants": {"Ga": {"effective_coordination_number": 4.41, "oxygen_bond_angstrom": 1.889, "share_of_its_oxygens_on_Si": 0.0, "share_of_its_oxygens_on_Hf": 1.0}, "Te": {"effective_coordination_number": 3.28, "oxygen_bond_angstrom": 1.928, "share_of_its_oxygens_on_Si": 0.4, "share_of_its_oxygens_on_Hf": 0.6}}, "Si_O_Si_bridges": 43, "oxygens_on_one_Si": 11, "O_O_bonds": 0}, "structure_from_the_learned_potentials": {"cell_angstrom": [10.5, 10.5, 30.0], "elements": "Si Si O O Si O Si O O O O O Si O O O Si O O O O Si O O Si O O O O O Si O O O O O O Si O O Si O O O Si O O O O O O Si O Si O O O Si O Si Si O Si Si Si Si Si O Si O Si O O O O Hf O Hf O O Hf O O Hf Hf Hf O Hf Hf O Hf O O O O O O O O Hf Hf O O O Hf Hf O Hf O O O O O Hf O O Hf Hf O O O Hf O O O O O Hf O O O Hf Hf O O O O Hf Hf Hf O O O O Te Te O Ga Ga O O O O O O Te O O O O O Te O O Te O Te", "tags": "11101100101010010100111100111001100011101110011100100000011110100000011022212222111112112111122221212221221222112112221111211121112221221121212111111111111111111111111", "positions_angstrom": [[10.493, 8.769, 10.912], [9.641, 3.854, 11.569], [9.559, 7.677, 10.134], [8.092, 8.083, 7.93], [0.128, 2.588, 9.213], [7.548, 0.422, 12.078], [3.524, 4.917, 7.955], [3.116, 3.634, 7.011], [1.41, 9.058, 10.079], [4.098, 6.416, 5.463], [4.795, 8.531, 13.007], [0.769, 2.7, 6.034], [3.194, 1.57, 11.92], [2.774, 8.664, 6.433], [2.64, 6.227, 7.596], [7.944, 1.713, 14.328], [5.498, 5.743, 6.096], [0.097, 3.85, 10.26], [1.29, 6.825, 5.508], [4.812, 10.078, 6.027], [3.993, 8.514, 10.467], [4.756, 3.427, 10.164], [0.355, 7.971, 12.309], [2.949, 0.554, 10.715], [6.309, 0.128, 6.222], [5.06, 5.32, 7.602], [6.006, 10.495, 14.21], [7.606, 6.721, 16.994], [3.621, 4.432, 9.515], [6.863, 2.955, 7.665], [2.055, 2.389, 6.99], [5.109, 2.14, 9.269], [3.7, 9.659, 15.199], [10.346, 6.828, 7.849], [1.585, 2.335, 8.548], [8.13, 5.674, 8.943], [9.07, 2.386, 11.879], [3.508, 5.172, 14.702], [4.186, 2.819, 11.559], [6.619, 6.899, 6.039], [8.792, 0.98, 10.964], [10.097, 1.272, 9.891], [8.42, 4.951, 11.457], [3.594, 10.123, 8.462], [2.75, 7.057, 6.202], [7.627, 1.46, 9.86], [6.123, 4.295, 10.361], [3.793, 0.644, 13.097], [6.418, 1.572, 5.462], [9.166, 7.465, 5.608], [9.92, 6.502, 15.257], [3.431, 10.082, 6.856], [10.021, 4.987, 6.097], [7.791, 7.989, 6.322], [2.642, 0.963, 6.492], [6.151, 4.342, 5.488], [6.517, 0.387, 7.807], [4.552, 9.946, 13.862], [9.575, 10.004, 11.289], [2.939, 9.663, 9.902], [1.201, 3.258, 13.49], [9.66, 3.036, 8.017], [7.275, 5.431, 10.392], [9.029, 7.041, 8.769], [10.364, 6.546, 6.238], [6.956, 3.012, 6.032], [6.589, 1.735, 8.692], [8.534, 3.008, 5.635], [9.867, 3.431, 6.443], [0.105, 4.292, 12.827], [7.488, 0.272, 13.639], [7.341, 9.453, 5.769], [6.053, 7.404, 24.532], [8.445, 9.152, 22.524], [3.245, 0.403, 24.479], [4.901, 3.288, 17.643], [5.724, 2.153, 22.721], [9.862, 0.4, 23.01], [6.052, 0.404, 24.532], [3.196, 9.154, 22.522], [9.112, 5.468, 16.998], [4.208, 1.557, 18.521], [2.342, 7.255, 19.774], [3.366, 2.183, 20.325], [10.233, 2.098, 16.394], [7.197, 9.152, 24.109], [4.721, 7.323, 20.909], [8.075, 2.663, 20.104], [4.611, 7.403, 23.005], [8.577, 3.73, 15.864], [3.43, 8.847, 20.329], [9.953, 2.124, 18.647], [5.916, 2.703, 15.967], [5.724, 5.652, 22.72], [3.195, 2.154, 22.523], [0.803, 0.4, 24.535], [3.195, 5.656, 22.523], [1.175, 0.746, 16.806], [8.493, 3.904, 24.484], [8.733, 5.679, 20.258], [1.949, 5.65, 24.11], [6.052, 3.904, 24.533], [0.474, 9.152, 22.722], [10.087, 6.379, 18.536], [7.198, 5.652, 24.11], [1.948, 2.151, 24.11], [2.622, 6.444, 15.412], [7.198, 2.152, 24.11], [0.803, 3.901, 24.538], [3.244, 3.903, 24.478], [9.75, 7.456, 20.841], [7.079, 4.246, 20.767], [8.445, 2.154, 22.525], [6.312, 7.804, 18.1], [8.781, 0.74, 16.611], [3.245, 7.404, 24.481], [9.861, 7.401, 23.01], [4.612, 3.904, 23.006], [4.402, 0.413, 20.801], [9.654, 3.896, 20.881], [1.857, 8.02, 17.388], [5.496, 5.48, 20.42], [0.473, 5.651, 22.723], [7.044, 6.644, 19.7], [0.864, 8.818, 14.798], [5.14, 5.023, 18.541], [0.472, 2.151, 22.725], [5.83, 0.406, 19.206], [4.396, 3.794, 20.885], [1.716, 9.79, 19.803], [0.805, 7.401, 24.535], [1.95, 9.15, 24.109], [9.861, 3.901, 23.011], [1.398, 2.007, 20.093], [8.494, 7.403, 24.484], [8.494, 0.402, 24.482], [9.683, 0.353, 20.865], [0.529, 7.997, 19.317], [4.612, 0.404, 23.007], [2.019, 9.591, 16.179], [5.723, 9.154, 22.719], [7.137, 0.88, 20.651], [8.445, 5.655, 22.525], [7.169, 9.225, 19.381], [0.72, 7.082, 14.004], [3.022, 6.362, 17.356], [6.837, 9.383, 16.859], [8.205, 9.759, 20.741], [0.309, 0.493, 19.389], [0.484, 2.392, 14.625], [2.398, 4.184, 14.059], [4.524, 5.734, 13.611], [4.683, 9.2, 18.803], [8.429, 9.651, 14.37], [6.573, 2.325, 18.646], [8.653, 9.399, 16.305], [2.781, 3.558, 18.66], [6.431, 6.789, 11.0], [8.511, 4.401, 18.623], [1.803, 2.242, 12.386], [4.6, 7.268, 17.09], [4.604, 7.13, 11.739], [10.006, 9.516, 18.47], [4.012, 4.548, 16.139], [0.839, 3.661, 19.038], [0.425, 3.952, 17.101], [7.12, 3.342, 14.709]]}, "structure_after_r2SCAN": {"cell_angstrom": [10.5, 10.5, 30.0], "elements": "Si Si O O Si O Si O O O O O Si O O O Si O O O O Si O O Si O O O O O Si O O O O O O Si O O Si O O O Si O O O O O O Si O Si O O O Si O Si Si O Si Si Si Si Si O Si O Si O O O O Hf O Hf O O Hf O O Hf Hf Hf O Hf Hf O Hf O O O O O O O O Hf Hf O O O Hf Hf O Hf O O O O O Hf O O Hf Hf O O O Hf O O O O O Hf O O O Hf Hf O O O O Hf Hf Hf O O O O Te Te O Ga Ga O O O O O O Te O O O O O Te O O Te O Te", "tags": "11101100101010010100111100111001100011101110011100100000011110100000011022212222111112112111122221212221221222112112221111211121112221221121212111111111111111111111111", "positions_angstrom": [[10.477, 8.824, 10.907], [9.745, 3.97, 11.526], [9.59, 7.698, 10.125], [8.092, 8.083, 7.93], [0.152, 2.641, 9.206], [7.599, 0.586, 12.094], [3.524, 4.917, 7.955], [3.116, 3.634, 7.011], [1.439, 9.105, 10.168], [4.098, 6.416, 5.463], [5.071, 8.61, 13.051], [0.769, 2.7, 6.034], [3.324, 1.616, 11.884], [2.774, 8.664, 6.433], [2.64, 6.227, 7.596], [8.268, 1.798, 14.336], [5.498, 5.743, 6.096], [0.152, 3.947, 10.191], [1.29, 6.825, 5.508], [4.812, 10.078, 6.027], [4.032, 8.642, 10.58], [4.817, 3.47, 10.158], [0.194, 8.09, 12.396], [2.981, 0.648, 10.672], [6.309, 0.128, 6.222], [5.06, 5.32, 7.602], [6.139, 10.702, 14.251], [8.299, 7.029, 16.823], [3.645, 4.436, 9.519], [6.863, 2.955, 7.665], [2.055, 2.389, 6.99], [5.128, 2.166, 9.267], [3.868, 9.761, 15.198], [10.346, 6.828, 7.849], [1.585, 2.335, 8.548], [8.13, 5.674, 8.943], [9.128, 2.522, 11.863], [3.914, 5.274, 14.533], [4.358, 2.844, 11.581], [6.619, 6.899, 6.039], [8.824, 1.074, 10.964], [10.145, 1.351, 9.942], [8.498, 5.039, 11.454], [3.594, 10.123, 8.462], [2.75, 7.057, 6.202], [7.663, 1.502, 9.837], [6.167, 4.353, 10.36], [3.899, 0.64, 13.035], [6.418, 1.572, 5.462], [9.166, 7.465, 5.608], [10.516, 6.662, 15.039], [3.431, 10.082, 6.856], [10.021, 4.987, 6.097], [7.791, 7.989, 6.322], [2.642, 0.963, 6.492], [6.151, 4.342, 5.488], [6.517, 0.387, 7.807], [4.732, 10.035, 13.866], [9.544, 10.056, 11.248], [2.977, 9.715, 9.936], [1.469, 3.5, 13.354], [9.66, 3.036, 8.017], [7.321, 5.476, 10.408], [9.029, 7.041, 8.769], [10.364, 6.546, 6.238], [6.956, 3.012, 6.032], [6.589, 1.735, 8.692], [8.534, 3.008, 5.635], [9.867, 3.431, 6.443], [0.266, 4.427, 12.73], [7.617, 0.44, 13.654], [7.341, 9.453, 5.769], [6.895, 7.536, 24.361], [9.288, 9.285, 22.354], [4.088, 0.536, 24.309], [5.511, 3.504, 17.462], [6.566, 2.286, 22.55], [10.705, 0.532, 22.839], [6.895, 0.537, 24.362], [4.038, 9.287, 22.352], [9.792, 5.732, 16.859], [5.007, 1.694, 18.351], [3.049, 7.47, 19.754], [4.184, 2.259, 20.164], [10.818, 2.391, 16.376], [8.039, 9.285, 23.939], [5.505, 7.456, 20.736], [8.824, 2.884, 19.836], [5.453, 7.536, 22.835], [9.183, 3.962, 15.751], [4.234, 9.032, 20.216], [10.638, 2.361, 18.596], [6.535, 3.092, 15.788], [6.566, 5.785, 22.549], [4.037, 2.287, 22.352], [1.646, 0.533, 24.365], [4.037, 5.789, 22.352], [1.914, 1.274, 16.773], [9.336, 4.037, 24.313], [9.498, 5.879, 20.115], [2.791, 5.783, 23.94], [6.895, 4.037, 24.363], [1.316, 9.285, 22.552], [10.794, 6.649, 18.362], [8.04, 5.785, 23.94], [2.791, 2.284, 23.94], [3.2, 6.622, 15.265], [8.04, 2.285, 23.94], [1.645, 4.034, 24.368], [4.086, 4.036, 24.308], [10.544, 7.615, 20.695], [7.851, 4.429, 20.613], [9.287, 2.287, 22.355], [6.985, 7.933, 18.028], [9.457, 0.925, 16.478], [4.087, 7.536, 24.311], [10.703, 7.534, 22.84], [5.454, 4.037, 22.835], [5.267, 0.554, 20.632], [10.437, 4.097, 20.69], [2.556, 8.142, 17.296], [6.24, 5.6, 20.247], [1.315, 5.784, 22.553], [7.779, 6.804, 19.574], [1.079, 9.191, 14.852], [5.905, 5.229, 18.333], [1.315, 2.284, 22.555], [6.697, 0.549, 18.856], [5.203, 3.882, 20.685], [2.581, 10.037, 19.661], [1.647, 7.534, 24.364], [2.792, 9.283, 23.939], [10.703, 4.034, 22.84], [2.19, 2.209, 19.904], [9.336, 7.536, 24.314], [9.337, 0.534, 24.312], [10.575, 0.325, 20.654], [1.33, 8.21, 19.188], [5.455, 0.537, 22.837], [2.256, 9.884, 16.308], [6.566, 9.287, 22.549], [7.987, 1.044, 20.344], [9.287, 5.788, 22.355], [8.105, 9.331, 19.159], [1.182, 7.532, 13.894], [3.716, 6.566, 17.136], [7.296, 9.801, 16.901], [8.974, 9.932, 20.603], [1.149, 0.724, 19.188], [0.867, 2.654, 14.557], [2.674, 4.487, 13.825], [4.986, 5.78, 13.446], [5.492, 9.327, 18.7], [8.576, 9.779, 14.317], [7.337, 2.526, 18.404], [9.05, 9.636, 16.161], [3.562, 3.71, 18.477], [6.531, 6.853, 11.019], [9.217, 4.644, 18.45], [1.975, 2.397, 12.298], [5.315, 7.428, 16.879], [4.75, 7.208, 11.791], [11.184, 9.768, 17.996], [4.45, 4.597, 15.924], [1.66, 3.902, 18.923], [1.119, 4.224, 17.029], [7.782, 3.576, 14.534]]}, "run_times": ["melt and quench of 2 cells with the learned potential PET-MAD, 64 runs (167 atoms): 2,304 to 5,700 s each on 4 vCPUs (AMD EPYC, Intel Xeon).", "r²SCAN relaxation, 128 runs (167 atoms): 124 to 1,288 s each on 16 vCPUs (AMD EPYC, Intel Xeon).", "HSE06 single point, 3 runs (167 atoms): 437 to 602 s each on 16 vCPUs (AMD EPYC)."]}